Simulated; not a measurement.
{"material": "amorphous Sb₃₀Ge₁₁Se₅₉", "family": "infrared chalcogenide glasses", "design": {"base": "Se", "second": "Sb", "second_percent": 30, "third": "Ge", "third_percent": 11, "fourth": null, "fourth_percent": 0}, "nominal_atomic_percent": {"Ge": 11.0, "Sb": 30.0, "Se": 59.0}, "method": "One cell of this glass, which learned potentials quenched from the melt and DFT then relaxed. One cell's values scatter about the glass's. The melts were cooled under a load, which was chosen to bring six trial glasses near their measured densities. So fast a quench leaves more disorder than a real glass has, and the composition may really crystallise or unmix. VASP then calculated the cells in r²SCAN+rVV10 at one k-point, without spin. A cell counts as relaxed if no force is over 0.15 eV/Å. A learned potential proposes how the ions follow a strain or a field, and directions in which it slides are pinned. That can leave one cell's modulus a fifth too high. The moduli are Voigt's averages, an upper bound. Neighbours are counted within 0.4 Å of the sum of their covalent radii but not across four-membered rings, and their means are over the atoms. The mean bond length averages each kind of bond's median. The formation energy is from the elements' crystals and molecules, whose runs had their own cutoff and k-meshes, with no correction. The electrons' responses are plain r²SCAN's. The spectrum is of independent electrons on a finer mesh, with the empty bands raised by HSE06's shift. Tauc's line is fitted where α is 100,000 to 400,000 per cm. The index is at 1550 nm, from that spectrum alone. The index leaves out the defects' absorption, below the Tauc gap or under 0.25 eV in r²SCAN. A nearly gapless cell's index can be a fifth from the others'.", "check_against_measurements": {"summary": "Against measurements on chalcogenide films and glasses, this method's mean error, and its root-mean-square error in a change, were: density 3% low and 4% (32 cases, and 1 with no value); Young's modulus 14% low and 20% (32 cases); index 7% high and 11% (18 cases); dielectric constant κ 4% high and 24% (8 cases, and 2 with no value); Tauc gap 22% low and 29% (27 cases). Over amorphous materials of all sorts, they were 1% high and 2% for 50 bond lengths, and 1% high and 13% for 53 coordination numbers. Between like materials the Tauc gap did no better than predicting no change. There were too few cases to judge dielectric constant κ. No formation energy or thermal conductivity was compared.", "properties": {"density": {"bar": "met", "least_change_taken_as_resolved": "10%"}, "Young's modulus": {"bar": "missed, with an error in a change of 20%, against a bar of 13% and 44% for predicting no change", "least_change_taken_as_resolved": "22%"}, "refractive index": {"bar": "missed, with an error in a change of 11%, against a bar of 3.5% and 22% for predicting no change", "least_change_taken_as_resolved": "13%"}, "mean bond length": {"bar": "missed, with an error in a change of 2.7% among films, against a bar of 2% and 22% for predicting no change", "least_change_taken_as_resolved": "4%"}, "mean coordination number": {"bar": "missed, with an error in a change of 13% (15% among films), against a bar of 10% and 69% for predicting no change", "least_change_taken_as_resolved": "17%"}}, "failed": {"Tauc gap, between like materials": "an error in a change of 29%, against a bar of 9% and 24% for predicting no change"}}, "atoms_in_the_cell": {"Ge": 11, "Sb": 30, "Se": 59}, "density_g_per_cm3": 5.029, "youngs_modulus_gpa": 21.387, "mean_coordination": 2.54, "mean_bond_length_angstrom": 2.577, "formation_energy_ev_per_atom": -0.189, "static_dielectric_constant": 22.574, "refractive_index": 3.235, "tauc_gap_ev": 1.334, "bulk_modulus_gpa": 16.221, "shear_modulus_gpa": 8.353, "electronic_dielectric_constant": 9.992, "hse06_gap_between_levels_at_gamma_ev": 1.243, "failures": [], "structure_from_the_learned_potential": {"cubic_cell_side_angstrom": 14.445, "positions_angstrom": {"Ge": [[2.105, 11.903, 7.987], [11.685, 12.195, 3.714], [1.15, 6.78, 9.924], [2.294, 3.544, 14.33], [13.264, 0.941, 5.551], [10.767, 1.976, 12.242], [4.861, 5.227, 0.524], [13.889, 9.518, 9.37], [14.343, 9.215, 11.886], [14.234, 4.044, 14.179], [10.638, 8.252, 12.378]], "Sb": [[3.291, 8.528, 12.339], [14.208, 9.049, 2.4], [11.126, 7.546, 2.282], [10.534, 3.204, 8.254], [9.1, 5.783, 9.001], [7.069, 1.693, 7.818], [1.377, 7.178, 5.528], [9.568, 13.586, 10.038], [0.508, 13.881, 2.946], [0.006, 4.264, 7.374], [3.702, 0.304, 9.64], [8.33, 10.597, 2.726], [13.21, 4.814, 3.396], [6.995, 8.201, 11.469], [9.462, 14.046, 5.777], [13.194, 12.29, 7.477], [5.571, 7.921, 3.076], [8.663, 13.408, 14.015], [5.487, 12.127, 6.248], [3.067, 11.415, 4.726], [6.666, 2.646, 13.239], [8.32, 9.496, 7.915], [5.352, 11.476, 0.274], [6.345, 1.469, 3.901], [1.848, 0.02, 12.815], [9.925, 5.01, 13.289], [7.93, 5.02, 5.183], [14.046, 1.191, 9.59], [12.469, 0.617, 0.287], [4.089, 4.853, 6.481]], "Se": [[2.993, 1.274, 0.324], [6.3, 13.875, 0.674], [0.962, 1.844, 7.44], [4.064, 4.539, 12.845], [7.789, 13.319, 8.073], [6.411, 8.091, 8.935], [13.899, 1.902, 12.98], [9.319, 7.437, 14.194], [5.393, 7.542, 0.499], [9.215, 1.788, 10.236], [7.788, 4.599, 11.851], [1.999, 4.751, 9.185], [11.986, 0.227, 7.762], [11.866, 10.735, 9.091], [7.017, 4.674, 7.627], [12.721, 8.306, 4.395], [7.773, 10.46, 0.126], [9.83, 7.446, 7.12], [0.588, 12.792, 9.59], [1.593, 10.445, 12.992], [11.383, 0.103, 3.638], [10.91, 10.987, 1.842], [5.517, 4.712, 4.205], [13.543, 7.248, 8.737], [3.049, 4.656, 1.889], [2.046, 8.062, 3.205], [12.309, 3.219, 5.499], [11.358, 6.191, 11.409], [1.789, 4.522, 5.104], [7.576, 13.266, 11.657], [6.805, 3.95, 1.045], [5.558, 2.128, 9.863], [6.783, 9.891, 5.803], [12.727, 3.63, 9.622], [5.297, 10.54, 2.818], [9.02, 1.663, 14.124], [10.691, 5.029, 2.774], [5.069, 1.347, 6.204], [4.118, 13.474, 11.82], [7.553, 13.553, 4.047], [0.467, 6.892, 12.217], [12.338, 9.802, 13.048], [13.994, 11.748, 4.167], [2.965, 13.001, 2.658], [14.076, 2.84, 1.945], [11.485, 14.02, 12.395], [14.065, 13.052, 0.637], [13.384, 6.892, 1.055], [2.853, 8.434, 9.787], [2.059, 13.401, 6.188], [5.323, 10.189, 11.82], [4.315, 11.385, 8.54], [3.804, 7.434, 6.435], [0.82, 9.95, 7.372], [8.221, 7.982, 3.203], [2.062, 1.919, 10.977], [10.521, 11.599, 5.735], [8.604, 2.551, 4.594], [9.181, 9.625, 11.098]]}}, "structure_relaxed_by_dft": {"cubic_cell_side_angstrom": 14.436, "positions_angstrom": {"Ge": [[2.157, 11.892, 7.736], [11.688, 12.372, 3.68], [1.109, 6.79, 10.026], [2.191, 3.624, 14.282], [13.217, 1.053, 5.632], [10.589, 1.824, 12.209], [4.855, 5.232, 0.542], [14.161, 9.704, 9.5], [14.214, 9.091, 12.088], [14.061, 4.064, 14.185], [10.589, 8.095, 12.527]], "Sb": [[3.183, 8.354, 12.497], [14.276, 9.167, 2.428], [11.113, 7.688, 2.027], [10.767, 3.204, 8.034], [9.337, 5.819, 8.86], [7.046, 1.596, 7.837], [1.406, 7.434, 5.781], [9.46, 13.416, 9.941], [0.617, 13.91, 2.734], [0.159, 4.319, 7.453], [3.6, 0.246, 9.577], [8.424, 10.794, 2.681], [13.369, 5.228, 3.265], [6.962, 8.1, 11.472], [9.374, 14.123, 5.687], [13.079, 12.212, 7.563], [5.843, 7.959, 3.11], [8.52, 13.219, 13.886], [5.44, 12.073, 6.148], [2.983, 11.366, 4.569], [6.65, 2.603, 13.195], [8.381, 9.51, 7.905], [5.302, 11.228, 0.23], [6.234, 1.604, 3.877], [1.718, 0.005, 12.788], [10.006, 4.774, 13.268], [7.861, 5.067, 5.204], [13.972, 1.156, 9.638], [12.383, 0.397, 0.192], [4.064, 4.872, 6.585]], "Se": [[2.817, 1.321, 0.306], [6.134, 13.693, 0.494], [0.925, 1.83, 7.494], [4.053, 4.574, 12.835], [7.65, 13.223, 7.969], [6.448, 8.147, 8.913], [13.764, 1.888, 12.994], [9.179, 7.135, 14.194], [5.51, 7.53, 0.547], [9.223, 1.578, 10.161], [7.917, 4.412, 11.738], [2.119, 4.82, 9.243], [11.927, 0.2, 7.748], [11.847, 10.834, 9.31], [7.171, 4.663, 7.683], [12.568, 8.486, 4.26], [7.775, 10.335, 0.138], [9.918, 7.491, 6.994], [0.704, 12.743, 9.409], [1.528, 10.173, 13.429], [11.3, 0.273, 3.672], [10.908, 11.28, 1.739], [5.437, 4.731, 4.263], [13.544, 7.33, 8.9], [3.0, 4.68, 1.884], [2.063, 8.191, 3.396], [12.253, 3.366, 5.72], [11.452, 6.111, 11.513], [1.829, 4.519, 5.253], [7.448, 13.076, 11.542], [6.829, 3.972, 0.988], [5.516, 2.038, 9.862], [6.841, 9.861, 5.789], [12.722, 3.551, 9.74], [5.407, 10.497, 2.879], [8.883, 1.482, 14.172], [10.794, 5.223, 2.776], [5.031, 1.41, 6.206], [3.916, 13.345, 11.722], [7.509, 13.697, 3.909], [0.624, 6.717, 12.372], [12.218, 9.489, 13.507], [13.985, 11.894, 4.129], [3.037, 13.004, 2.47], [14.032, 3.052, 2.023], [11.415, 13.868, 12.358], [14.075, 12.905, 0.522], [13.65, 6.841, 1.118], [2.738, 8.538, 9.94], [2.185, 13.485, 5.992], [5.307, 10.083, 11.889], [4.343, 11.491, 8.497], [3.862, 7.494, 6.544], [0.977, 10.05, 6.769], [8.547, 8.216, 3.311], [1.956, 1.904, 10.951], [10.435, 11.661, 5.601], [8.556, 2.655, 4.453], [9.181, 9.449, 11.155]]}}, "run_times": ["melt and quench on a learned NEP in LAMMPS, and an anneal on PET-MAD-S 1.6, 6 runs (100 atoms): 703 to 1,019 s each on 4 vCPUs (AMD EPYC, Intel Xeon).", "r²SCAN+rVV10 relaxation in VASP, 6 runs (100 atoms): 694 to 2,453 s each on 16 vCPUs (AMD EPYC, Intel Xeon).", "r²SCAN response to a field in VASP, 4 runs (100 atoms): 1,309 to 2,782 s each on 16 vCPUs (AMD EPYC, Intel Xeon).", "r²SCAN+rVV10 force constants in VASP, 4 runs (100 atoms): 508 to 839 s each on 16 vCPUs (AMD EPYC, Intel Xeon).", "r²SCAN+rVV10 elastic constants in VASP, 6 runs (100 atoms): 622 to 2,221 s each on 16 vCPUs (AMD EPYC, Intel Xeon).", "HSE06 levels in VASP, 4 runs (100 atoms): 199 to 405 s each on 16 vCPUs (AMD EPYC).", "r²SCAN optical spectrum in VASP, 4 runs (100 atoms): 424 to 895 s each on 16 vCPUs (AMD EPYC, Intel Xeon)."]}